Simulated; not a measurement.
{"formula": "Ca2YNbO6", "space_group": "P2_1/c", "property": "electric field gradients and quadrupole couplings", "method": {"name": "r²SCAN", "program": "our DFT code", "known_error": "In our tests on 74 crystals, 83 quadrupole couplings of various elements lay typically 10% from the measured ones, and within 25% four times in five, though small ones can be far off."}, "notes": ["The gradients are for atoms at rest. Vzz is the tensor's principal value of largest size. A coupling is the size of eQVzz/h, for the isotope's tabulated quadrupole moment Q (Stone, IAEA, INDC(NDS)-0833, 2021). A site's number counts its element's sites in the structure's order.", "The remaining notes are on the crystal's structure and ground state.", "In a wide-gap oxide of Ti, V, Nb, Ta, Mo or W, the gap in r²SCAN is typically 0 to 15% below the measured edge of absorption, by our tests."], "caution": "Some of these results are doubtful; see the notes after them.", "values": {"sites": {"Ca": {"Vzz_1e21_V_per_m2": -2.73, "asymmetry": 0.58, "isotope": "43Ca", "quadrupole_coupling_size_MHz": 2.69, "highest_NQR_line_MHz": 0.557}, "Y": {"Vzz_1e21_V_per_m2": 3.35, "asymmetry": 0.68}, "Nb": {"Vzz_1e21_V_per_m2": -2.64, "asymmetry": 0.9, "Vzz_axis": "at 19° to its shortest bond (to O)", "isotope": "93Nb", "quadrupole_coupling_size_MHz": 20.4, "highest_NQR_line_MHz": 3.17}, "O1": {"Vzz_1e21_V_per_m2": -0.62, "asymmetry": 0.49, "isotope": "17O", "quadrupole_coupling_size_MHz": 0.381, "highest_NQR_line_MHz": 0.11}, "O2": {"Vzz_1e21_V_per_m2": 1.53, "asymmetry": 0.31, "isotope": "17O", "quadrupole_coupling_size_MHz": 0.944, "highest_NQR_line_MHz": 0.278}, "O3": {"Vzz_1e21_V_per_m2": -1.27, "asymmetry": 0.93, "isotope": "17O", "quadrupole_coupling_size_MHz": 0.785, "highest_NQR_line_MHz": 0.21}}}, "structure": {"cell": {"a": 5.582, "b": 5.817, "c": 9.787, "beta": 124.66}, "sites": [["Ca", "4e", 0.2618, 0.0546, 0.7465], ["Y", "2a", 0, 0, 0], ["Nb", "2d", 0.5, 0, 0.5], ["O", "4e", 0.1531, 0.0489, 0.2666], ["O", "4e", 0.2655, 0.6835, 0.0548], ["O", "4e", 0.3877, 0.2148, 0.0663]], "relaxed_in": "r²SCAN", "starting_structure": "a calculated one from the Materials Project"}, "ground_state": {"method": "r²SCAN", "program": "our DFT code", "energy_above_hull_meV_per_atom": 10, "magnetic_order": "none"}, "notes_on_the_results": {"notes": ["By Löwdin's projections, Nb's d orbitals hold 3.04 electrons, and dxy + dx²−y² − (dxz + dyz)/2 − dz² is −0.02, with z along the axis of Vzz. These counts move charge from anions to cations, so they compare only between sites with like neighbours, and to about 0.03 electron. A positive imbalance makes Vzz more positive, but uneven p orbitals, which aren't counted, often outweigh it.", "Where the asymmetry is near 1, Vzz's sign and axis say little.", "The remaining notes are on the crystal's structure and ground state.", "An estimate puts this formula's other structure higher. It rests on a stored DFT result in VASP's r²SCAN, shifted by a fit to the scale of our DFT code's r²SCAN. Only the shift depends on a structure that a learned potential relaxed."]}, "run_times": {"this_property": ["Our DFT code, r²SCAN single point with electric field gradients (20 atoms, 150 k-points): 7 s on 16 vCPUs (AMD EPYC).", "Our DFT code, r²SCAN single point (20 atoms, 150 k-points): 13 s on 16 vCPUs (AMD EPYC).", "Together these used 5.3 vCPU-minutes."]}}